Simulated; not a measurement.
{"formula": "KNaReCl6", "space_group": "P-31c", "property": "electric field gradients and quadrupole couplings", "method": {"name": "r²SCAN+rVV10", "program": "dft", "known_error": "In our tests on 74 crystals, none a known magnet or with a U, 83 quadrupole couplings lay typically 10% from the measured ones, but small ones can be far off, and in four salts with nearly degenerate d orbitals Fe's Mössbauer splittings were mostly 1.6 to 3 times too large."}, "notes": ["The gradients are for atoms at rest. Vzz is the tensor's principal value of largest size. A coupling is the size of eQVzz/h, for the isotope's tabulated quadrupole moment Q (Stone, IAEA, INDC(NDS)-0833, 2021). The gradients are calculated with harder PAW data than usual, which can change the gradients at elements other than Re by about a tenth.", "Spin–orbit coupling is left out, which can move the gradients at and beside Re. In our tests it moved some heavy elements' by next to nothing, and Bi's in Bi₂Se₃ by over half.", "The gradients are those of the magnetic state, whose order, uneven filling of the orbitals or slight distortion can give a site a gradient or an asymmetry that the structure's symmetry forbids. Where it makes a site's atoms differ, the largest is given. An NQR line leaves out the hyperfine field of that order, which would split it.", "The remaining notes are on the crystal's structure and ground state.", "Without a U, the gap in r²SCAN+rVV10 of a compound with moments on an open d shell can be several times too narrow.", "With spin–orbit coupling a gap in r²SCAN+rVV10 is usually too narrow, so it needn't be nearer the real one than the gap without.", "The magnetic orders were compared without spin–orbit coupling, which is strong on Re, and can change which is lowest.", "r²SCAN+rVV10 can choose the wrong magnetic order, or give one to a crystal that really has none."], "caution": "The crystal's structure or ground state is in some doubt; see the notes after the results.", "values": {"sites": {"K": {"Vzz_1e21_V_per_m2": -0.29, "asymmetry": 0.01, "isotope": "39K", "quadrupole_coupling_size_MHz": 0.423, "highest_NQR_line_MHz": 0.211}, "Na": {"Vzz_1e21_V_per_m2": 0.39, "asymmetry": 0.01, "isotope": "23Na", "quadrupole_coupling_size_MHz": 0.971, "highest_NQR_line_MHz": 0.485}, "Re": {"Vzz_1e21_V_per_m2": -0.67, "asymmetry": 0.01, "Vzz_axis": "along c", "isotope": "187Re", "quadrupole_coupling_size_MHz": 31.3, "highest_NQR_line_MHz": 9.4}, "Cl": {"Vzz_1e21_V_per_m2": 15.3, "asymmetry": 0.13, "isotope": "35Cl", "quadrupole_coupling_size_MHz": 30.1, "highest_NQR_line_MHz": 15.1}}}, "structure": {"cell": {"a": 6.79, "c": 12.566}, "sites": [["K", "2b", 0, 0, 0], ["Na", "2c", "1/3", "2/3", 0.25], ["Re", "2d", "2/3", "1/3", 0.25], ["Cl", "12i", 0.0438, 0.3897, 0.6405]], "relaxed_in": "r²SCAN+rVV10", "starting_structure": "a calculated one from the Alexandria database"}, "ground_state": {"method": "r²SCAN+rVV10", "program": "dft", "energy_above_hull_meV_per_atom": 45, "magnetic_order": "antiferromagnetic"}, "notes_on_the_results": {"notes": ["By Löwdin's projections, Re's d orbitals hold 5.26 electrons, and dxy + dx²−y² − (dxz + dyz)/2 − dz² is +0.01, with z along the axis of Vzz. These counts move charge from anions to cations, so they compare only between sites with like neighbours, and to about 0.03 electron. A positive imbalance makes Vzz more positive, but uneven p orbitals, which aren't counted, often outweigh it.", "The remaining notes are on the crystal's structure and ground state.", "The ground state's band edges weren't searched for again with spin–orbit coupling, so its gap with that may be too wide."]}, "run_times": {"this_property": ["r²SCAN+rVV10 single point with electric field gradients (36 atoms, 54 k-points, spin-polarised, 800 eV cutoff): 4.8 min on 16 vCPUs (Intel Xeon).", "r²SCAN+rVV10 single point (36 atoms, 54 k-points, spin-polarised): 77 s on 16 vCPUs (Intel Xeon).", "Together these used 98 vCPU-minutes."]}}